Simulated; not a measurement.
{"formula": "Rb3MgH5", "space_group": "I4/mcm", "property": "relaxed structure and formation energy", "method": {"name": "r²SCAN", "program": "dft", "known_error": "On compounds other than oxides and halides in our tests, it missed measured formation enthalpies by 0.06 eV per atom and volumes by 1.6% on average. Its competing phases and elements may have used one too. Put on one zero, their energies agreed within 0.13 meV per atom in nine of ten, but about one magnetic run in fifty ended in another state."}, "notes": ["A learned potential took the relaxation's first steps, and DFT finished it. No distortion of lower symmetry was looked for, except any that an order of spins or orbitals brings, so the crystal may be unstable against one.", "The hull is built from a list of measured and predicted phases of these elements, in the same method. Most of those were relaxed by a learned potential and then loosely by DFT, which in a few left the potential's cell as it was.", "The formation energy leaves out zero-point energy, which matters with so much hydrogen.", "A label such as Rb1 counts that element's sites, in the structure's order.", "The formation energy is relative to bcc Rb, hcp Mg and H₂ molecules.", "The gap in r²SCAN is typically 20 to 30% too narrow, by our tests."], "structure": {"cell": {"a": 7.885, "c": 12.296}, "sites": [["Rb", "4a", 0, 0, 0.25], ["Rb", "8h", 0.1794, 0.6794, 0], ["Mg", "4b", 0, 0.5, 0.25], ["H", "4c", 0, 0, 0], ["H", "16l", 0.1308, 0.6308, 0.3418]], "relaxed_in": "r²SCAN", "before_relaxation": {"source": "a calculated one from the Materials Project", "space_group": "I4/mcm", "cell": {"a": 8.025, "c": 12.324}, "sites": [["Rb", "4a", 0, 0, 0.25], ["Rb", "8h", 0.1856, 0.6856, 0], ["Mg", "4b", 0, 0.5, 0.25], ["H", "4c", 0, 0, 0], ["H", "16l", 0.1291, 0.6291, 0.3419]]}}, "values": {"formation_energy_eV_per_atom": -0.296, "energy_above_hull_meV_per_atom": 15, "cohesive_energy_eV_per_atom": 2.03, "band_gap_eV": 3.46, "gap_is_direct": false, "least_direct_gap_eV": 3.51, "density_g_per_cm3": 2.48, "volume_Å3_per_atom": 21.23, "magnetic_order": "none", "dimensions_of_bonding": 3, "is_polar": false, "nearest_neighbours_Å": {"Mg–H": 1.84, "Rb–H": 2.87}, "neighbours": {"Rb1": "10 H (2 at 3.07 and 8 at 3.29 Å)", "Rb2": "8 H (2 at 2.87, 2 at 2.90 and 4 at 3.15 Å)", "Mg": "4 H at 1.84 Å [MgH₄ tetrahedron, angles 105 to 112°]", "H1": "6 Rb (4 at 2.90 and 2 at 3.07 Å)", "H2": "1 Mg at 1.84 Å and 5 Rb (1 at 2.87, 2 at 3.15 and 2 at 3.29 Å)"}, "shortest_distances_of_other_pairs_Å": {"Rb–Mg": 3.67}, "lowest_mixture_of_other_formulas": [{"formula": "Rb2MgH4", "space_group": "I4/mmm", "share_of_atoms": 0.778, "formation_energy_eV_per_atom": -0.327, "structure_is_by_analogy": true}, {"formula": "RbH", "space_group": "Fm-3m", "share_of_atoms": 0.222, "formation_energy_eV_per_atom": -0.257, "structure_is_from": "the Materials Project"}], "energy_above_that_mixture_meV_per_atom": 15}, "measured": ["Measured on Rb3MgH5 (P4/ncc): volume 22.23 Å³/atom (diffraction)."], "notes_on_the_results": {"notes": ["No other structure of this formula was found to lie lower.", "The relaxed crystal is itself among the listed phases, one from the Materials Project, and the Materials Project or the COD lists a sample in its space group.", "No moments survive from a start with parallel spins.", "The band gap is indirect, from Γ to a point near k = (0.33, 0, 0). At their nearest, the two edges' k-points lie 0.27 Å⁻¹ apart. The least direct gap lies at Γ. Here k is in the reciprocal axes of the conventional cell."]}, "run_times": {"relaxation_and_ground_state": ["r²SCAN single point, 2 runs (18 atoms): 11 s (3×3×3 k-mesh, spin-polarised) and 13 s (5×5×5 k-mesh) on 4 vCPUs (AMD EPYC).", "r²SCAN relaxation (18 atoms, 3×3×3 k-mesh, 5 steps): 11 s on 4 vCPUs (AMD EPYC).", "r²SCAN single point with band energies, 2 runs (18 atoms, 3×3×3 k-mesh): 9 s (bands at 10 k-points) and 15 s (bands at 29 k-points) on 4 vCPUs (AMD EPYC).", "Together these used 3.9 vCPU-minutes."]}}